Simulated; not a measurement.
{"formula": "Ti3Te4", "space_group": "P6_3/m", "property": "relaxed structure and formation energy", "method": {"name": "r²SCAN+rVV10", "program": "dft", "known_error": "On compounds with a large volume per atom in our tests, it missed measured formation enthalpies by 0.06 eV per atom and volumes by 1.7% on average. Its competing phases and elements may have used any of our builds. Put on one zero, their energies agreed within 0.13 meV per atom in nine of ten, but about one magnetic run in fifty ended in another state."}, "notes": ["A learned potential took the relaxation's first steps, and DFT finished it. No distortion of lower symmetry was looked for, except any that an order of spins or orbitals brings, so the crystal may be unstable against one.", "The values with spin–orbit coupling rest on a further run, with no atom moved and the spins started along c. All the others leave it out.", "The hull is built from a list of measured and predicted phases of these elements, in the same method. Most of those were relaxed by a learned potential and then loosely by DFT, which in a few left the potential's cell as it was.", "In our tests the cohesive energies of 22 transition metals missed by 0.4 eV per atom on average, and a compound carries its elements' errors in proportion.", "The states at the Fermi level are averaged over about 0.1 eV.", "A label such as Te1 counts that element's sites, in the structure's order.", "The formation energy is relative to ω-Ti (lower in r²SCAN+rVV10 than its usual form) and trigonal Te."], "caution": "Some of these results are doubtful; see the notes after them.", "structure": {"cell": {"a": 10.523, "c": 3.869}, "sites": [["Ti", "6h", 0.4909, 0.1227, 0.25], ["Te", "2c", "1/3", "2/3", 0.25], ["Te", "6h", 0.3419, 0.2915, 0.25]], "relaxed_in": "r²SCAN+rVV10", "before_relaxation": {"source": "a guess, made by putting other elements into another crystal's structure, and relaxing or resizing it with learned potentials", "space_group": "P6_3/m", "cell": {"a": 10.617, "c": 3.834}, "sites": [["Ti", "6h", 0.4905, 0.1244, 0.25], ["Te", "2c", "1/3", "2/3", 0.25], ["Te", "6h", 0.3464, 0.2943, 0.25]]}}, "values": {"formation_energy_eV_per_atom": -0.864, "energy_above_hull_meV_per_atom": 12, "cohesive_energy_eV_per_atom": 4.4, "band_gap_eV": 0.0, "states_at_fermi_level_per_eV_per_atom": 0.42, "unenhanced_sommerfeld_coefficient_mJ_per_K2_per_mol_of_atoms": 1.0, "density_g_per_cm3": 5.85, "volume_Å3_per_atom": 26.5, "magnetic_order": "ferrimagnetic", "kind_of_order_is_decided_in_this_method": false, "net_moment_μB_per_formula_unit": 0.47, "formation_energy_with_spin_orbit_eV_per_atom": -0.856, "band_gap_with_spin_orbit_eV": 0.0, "states_at_fermi_level_with_spin_orbit_per_eV_per_atom": 0.43, "dimensions_of_bonding": 3, "is_polar": false, "nearest_neighbours_Å": {"Ti–Te": 2.75}, "neighbours": {"Ti": "6 Te at 2.75 to 2.90 Å and 2 Ti at 3.31 Å [TiTe₆ octahedron, angles 82 to 106°]", "Te1": "6 Ti at 2.82 Å", "Te2": "4 Ti (1 at 2.75, 2 at 2.76 and 1 at 2.90 Å)"}, "lowest_mixture_of_other_formulas": [{"formula": "Ti2Te3", "space_group": "R-3", "share_of_atoms": 0.816, "formation_energy_eV_per_atom": -0.865, "structure_is_from": "the Materials Project"}, {"formula": "Ti5Te4", "space_group": "I4/m", "share_of_atoms": 0.184, "formation_energy_eV_per_atom": -0.797, "structure_is_from": "the Materials Project"}], "energy_above_that_mixture_meV_per_atom": -11}, "notes_on_the_results": {"notes": ["Through its 6 Te, Ti shares faces with 2 Ti, edges with 4 Ti, and corners with 8 Ti (Ti–Te–Ti 126 to 137°).", "The crystal lies 12 meV per atom above another structure of this formula, one from the Materials Project in space group C2/m. That structure has a formation energy of −0.875 eV per atom and 24.6 Å³ per atom, and is listed with 7 atoms in its primitive cell. On its own mesh of k-points, that structure's gap is zero in r²SCAN+rVV10 (a full calculation may find another magnetic order, and a gap that differs by about 1 eV). The Materials Project or the COD lists a sample in that space group.", "The relaxed crystal is itself among the listed phases, one built by analogy with a form of Ti₃Se₄.", "The magnetic order is undecided, since the lowest states are too close to rank with confidence. Only some starts reach its moments, and DFT often gives such a metal moments that the real one lacks, so this one's may not be real.", "In its magnetic order, a distortion strains the crystal by up to 0.5% and shifts atoms by up to 0.02 Å, which is averaged out in the structure that is given."]}, "run_times": {"relaxation_and_ground_state": ["The learned potential PET-MAD, first guess at the structure, which DFT may not use (14 atoms): 16 s on 4 vCPUs (AMD EPYC).", "r²SCAN+rVV10 single point, 2 runs (14 atoms): 13 s (160 k-points, light settings) and 21 s (54 k-points, spin-polarised) on 4 vCPUs (AMD EPYC).", "r²SCAN+rVV10 single point, 18 runs: from 7 s (14 atoms, 325 k-points) to 87 s (28 atoms, 234 k-points, spin-polarised) on 16 vCPUs, summing to 9.4 min.", "r²SCAN+rVV10 relaxation, 5 runs (spin-polarised): from 24 s (14 atoms, 160 k-points, 5 steps) to 76 s (28 atoms, 54 k-points, 6 steps) on 16 vCPUs, summing to 4.3 min.", "r²SCAN+rVV10 single point, 3 runs (14 atoms, spin-polarised): from 61 s (54 k-points) to 7.1 min (160 k-points, light settings) on 16 vCPUs (AMD EPYC), summing to 15 min.", "r²SCAN+rVV10 single point with band energies (14 atoms, 468 k-points, bands at 194 k-points, spin-polarised): 82 s on 16 vCPUs (AMD EPYC).", "r²SCAN+rVV10 single point with density of states (14 atoms, 72 k-points, 576-point k-mesh for the density of states, spin-polarised): 41 s on 16 vCPUs (AMD EPYC).", "r²SCAN+rVV10+SOC single point with density of states (14 atoms, 72 k-points, 576-point k-mesh for the density of states): 2.5 min on 16 vCPUs (AMD EPYC).", "Together these used 8.8 vCPU-hours."]}}